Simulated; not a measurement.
{"material": "amorphous Si₀.₉Ti₀.₁O₁.₇₁N₀.₁₉ on Si₃Ge", "family": "amorphous insulators on silicon, germanium and other cubic channels", "design": {"channel": "Si3Ge", "host": "Si", "guest": "Ti", "share": 0.1, "nitrogen": 0.1}, "what": "one periodic stack of amorphous Si₀.₉Ti₀.₁O₁.₇₁N₀.₁₉ and Si₃Ge(001), with two interfaces", "formula": "Ti5Ge24N10O93Si105", "method": "A stack is periodic, with two abrupt interfaces on Si₃Ge(001), and has no native oxide, interlayer, hydrogen or fixed charge. The insulator has just enough extra anions to take the electrons of the faces' cut bonds. The channel is an unstrained, ordered cell of eight atoms, and not a random alloy. The insulator was melted and quenched between the faces by the learned potential PET-MAD, with every mass set to 25 u, under restraints that keep the channel whole, its back bonds free of anions, the anions apart and the film unpolarised. Then r²SCAN relaxed it for up to about eight steps at one k-point, with the channel's inner planes held, and lined up the two sides by the potentials at their atoms. The insulator's edges are medians over 6 cells of the glass alone, which PET-MAD quenched and r²SCAN relaxed. They are from PBE0 with 1/ε∞ of exact exchange, in one snapshot of PET-MAD's zero-point and 300 K vibrations. The channel's edges are HSE06's at r²SCAN's lattice, with the valence edge raised as spin–orbit coupling raises r²SCAN's. The code is our DFT code, but for the channel's lattice and spin–orbit shift and the glass's ε∞, which are VASP's.", "check_against_measurements": {"summary": "This method failed its check, against internal photoemission from one group on 12 channels and photoemission from seven groups on silicon. Between channels, a change in the insulator's conduction edge over the channel's valence edge was 0.68 eV off (root mean square), where 0.5 was allowed and predicting no change gives 0.70. A change of insulator was 0.69 eV off for electrons, against 0.64, and 0.87 for holes, against 0.92. Without silica, both were about twice as far off as predicting no change. Against internal photoemission, the conduction edges of insulators other than silica lay 0.5 eV too low on silicon, on average, and 0.5 eV too high on germanium. Barriers for holes were 0.7 eV too high on average, and Al₂O₃'s and HfO₂'s on silicon 0.9 to 2.3 eV too high. Nine of the alloy channels weren't compared, SiGe among them. The channel's gap, which the barrier for electrons subtracts, is unchecked, as are the density, the permittivity and the bonds.", "properties": {}}, "caveats": ["The potential feels no long-range field, and it sets where the ions near the interface end up, and so the interface's dipole. Melting eight pairs again in r²SCAN moved their mean barriers by up to 0.7 eV, and the standard errors leave that out.", "A stack has a gap if r²SCAN gives it over 0.3 eV at its one k-point. The others are averaged in, and the mean is unsound if they are the majority.", "By our own rule, a cell is partly crystallised if its cations' strongest Bragg peak is over half a perfect crystal's. Glassy ones have 0.15 to 0.4 of it, and some lie between.", "The hybrid's gaps of these glasses can miss those of real films by about 2 eV either way. Silica's is 9.9 eV against a measured 8.9 (Afanas'ev and Stesmans, 2000)."], "against_photoemission": "This very pair wasn't compared. In the check's SiO₂ on Si, the insulator's conduction edge over the channel's valence edge is 0.11 eV below the median of 3 series of measurements (whose values span 0.2 eV), and the barrier for holes is 1.13 eV above the median of 5 series of measurements (whose values span 0.5 eV). Nitrogen moves the valence edge, and this design may miss by another amount.", "this_stack": {"electron_barrier_ev": 2.407, "hole_barrier_ev": 4.093, "r2scan_gap_at_one_k_point_ev": 0.839}, "mean_of_all_stacks": {"electron_barrier_ev": null, "hole_barrier_ev": null, "percent_with_a_gap": 40.0}, "partly_crystallised": false, "strongest_bragg_peak_of_the_cations": 0.186, "mean_atom_of_the_channel_faces": {"bonds_to_insulator_anions": 2.0, "bonds_to_insulator_cations": 0.0, "bonds_along_the_face": 0.0, "share_with_under_four_bonds": 0.0}, "largest_force_left_ev_angstrom": 0.071, "quench_ps": 13.8, "structure_from_learned_potential": {"lattice_angstrom": [[10.99, 0.0, 0.0], [0.0, 10.99, 0.0], [0.0, 0.0, 32.667]], "sites_fractional": [["Si", 0.0208, 0.0255, 0.4227], ["Si", 0.2276, 0.225, 0.424], ["Si", 0.9773, 0.4858, 0.4183], ["Si", 0.2719, 0.7688, 0.4244], ["Si", 0.4675, 0.9689, 0.4231], ["Si", 0.7922, 0.2744, 0.4207], ["Si", 0.5342, 0.5438, 0.4215], ["Si", 0.7405, 0.7405, 0.4162], ["Ge", 0.1294, 0.3742, 0.3813], ["Si", 0.3747, 0.1233, 0.382], ["Ge", 0.1245, 0.8721, 0.3826], ["Si", 0.3801, 0.6348, 0.3805], ["Ge", 0.6283, 0.3766, 0.3842], ["Si", 0.8893, 0.1339, 0.3778], ["Ge", 0.6198, 0.8805, 0.3789], ["Si", 0.8767, 0.6271, 0.3762], ["Si", 0.006, 0.2552, 0.3352], ["Ge", 0.2498, 0.0004, 0.3377], ["Si", 0.0031, 0.7523, 0.3368], ["Ge", 0.2558, 0.5042, 0.3383], ["Si", 0.4997, 0.2504, 0.3397], ["Ge", 0.7539, 0.006, 0.3377], ["Si", 0.5013, 0.7519, 0.3358], ["Ge", 0.7483, 0.4979, 0.3361], ["Si", 0.1236, 0.1264, 0.2944], ["Si", 0.3764, 0.3736, 0.2944], ["Si", 0.1236, 0.6264, 0.2944], ["Si", 0.3764, 0.8736, 0.2944], ["Si", 0.6236, 0.1264, 0.2944], ["Si", 0.8764, 0.3736, 0.2944], ["Si", 0.6236, 0.6264, 0.2944], ["Si", 0.8764, 0.8736, 0.2944], ["Si", 0.9986, 0.0014, 0.2532], ["Si", 0.2514, 0.2486, 0.2532], ["Si", 0.9986, 0.5014, 0.2532], ["Si", 0.2514, 0.7486, 0.2532], ["Si", 0.4986, 0.0014, 0.2532], ["Si", 0.7514, 0.2486, 0.2532], ["Si", 0.4986, 0.5014, 0.2532], ["Si", 0.7514, 0.7486, 0.2532], ["Ge", 0.1236, 0.3736, 0.2112], ["Si", 0.3764, 0.1264, 0.2112], ["Ge", 0.1236, 0.8736, 0.2112], ["Si", 0.3764, 0.6264, 0.2112], ["Ge", 0.6236, 0.3736, 0.2112], ["Si", 0.8764, 0.1264, 0.2112], ["Ge", 0.6236, 0.8736, 0.2112], ["Si", 0.8764, 0.6264, 0.2112], ["Si", 0.9986, 0.2486, 0.1682], ["Ge", 0.2514, 0.0014, 0.1682], ["Si", 0.9986, 0.7486, 0.1682], ["Ge", 0.2514, 0.5014, 0.1682], ["Si", 0.4986, 0.2486, 0.1682], ["Ge", 0.7514, 0.0014, 0.1682], ["Si", 0.4986, 0.7486, 0.1682], ["Ge", 0.7514, 0.5014, 0.1682], ["Si", 0.1236, 0.1264, 0.1262], ["Si", 0.3764, 0.3736, 0.1262], ["Si", 0.1236, 0.6264, 0.1262], ["Si", 0.3764, 0.8736, 0.1262], ["Si", 0.6236, 0.1264, 0.1262], ["Si", 0.8764, 0.3736, 0.1262], ["Si", 0.6236, 0.6264, 0.1262], ["Si", 0.8764, 0.8736, 0.1262], ["Si", 0.003, 0.9971, 0.0846], ["Si", 0.2531, 0.246, 0.0857], ["Si", 0.0035, 0.4973, 0.0859], ["Si", 0.2527, 0.7517, 0.0828], ["Si", 0.5069, 0.9927, 0.085], ["Si", 0.7433, 0.2556, 0.087], ["Si", 0.4965, 0.5042, 0.0833], ["Si", 0.7546, 0.7444, 0.0836], ["Ge", 0.1191, 0.3602, 0.0438], ["Si", 0.3864, 0.1261, 0.0468], ["Ge", 0.125, 0.8752, 0.0382], ["Si", 0.3828, 0.633, 0.0392], ["Ge", 0.6171, 0.3732, 0.0413], ["Si", 0.872, 0.1295, 0.0505], ["Ge", 0.6297, 0.8643, 0.0393], ["Si", 0.8891, 0.6257, 0.0433], ["Si", 0.9681, 0.2518, 0.0035], ["Ge", 0.2751, 0.0057, 0.9989], ["Si", 0.0234, 0.7274, 0.9962], ["Ge", 0.2254, 0.5137, 0.0059], ["Si", 0.5221, 0.2179, 0.001], ["Ge", 0.7455, 0.0223, 0.0038], ["Si", 0.4843, 0.7782, 0.9931], ["Ge", 0.7767, 0.4769, 0.0045], ["O", 0.4496, 0.2499, 0.9592], ["O", 0.3041, 0.168, 0.5871], ["Si", 0.8159, 0.0019, 0.6479], ["Si", 0.7034, 0.4794, 0.5563], ["Si", 0.7424, 0.408, 0.7353], ["O", 0.8487, 0.7337, 0.581], ["O", 0.2806, 0.8336, 0.6866], ["Si", 0.5808, 0.2312, 0.5566], ["O", 0.8518, 0.8957, 0.6815], ["Si", 0.2375, 0.277, 0.6128], ["O", 0.37, 0.89, 0.9086], ["O", 0.6315, 0.4722, 0.8332], ["O", 0.0081, 0.7716, 0.5015], ["Si", 0.914, 0.4389, 0.4937], ["O", 0.1883, 0.3734, 0.8034], ["N", 0.7618, 0.4278, 0.9096], ["O", 0.2319, 0.7078, 0.7494], ["O", 0.3332, 0.6518, 0.9423], ["Si", 0.5907, 0.7693, 0.747], ["O", 0.4532, 0.2835, 0.5388], ["Si", 0.2513, 0.9838, 0.7903], ["O", 0.2712, 0.0916, 0.9514], ["Si", 0.7325, 0.189, 0.7791], ["O", 0.8096, 0.7896, 0.4569], ["Si", 0.4047, 0.7503, 0.9139], ["O", 0.2518, 0.4372, 0.9561], ["O", 0.0715, 0.2726, 0.7428], ["N", 0.8651, 0.3465, 0.9788], ["N", 0.1843, 0.5493, 0.888], ["O", 0.3655, 0.3502, 0.7323], ["Ti", 0.8624, 0.7436, 0.7033], ["Ti", 0.3124, 0.2938, 0.7826], ["O", 0.7267, 0.6674, 0.8873], ["O", 0.822, 0.0046, 0.9563], ["O", 0.1485, 0.7902, 0.8944], ["O", 0.3788, 0.7829, 0.5994], ["N", 0.8884, 0.3788, 0.446], ["O", 0.7636, 0.9425, 0.6065], ["Si", 0.3689, 0.1727, 0.9261], ["O", 0.2728, 0.2958, 0.4655], ["Si", 0.8963, 0.862, 0.4883], ["O", 0.3518, 0.91, 0.7625], ["O", 0.2018, 0.6856, 0.461], ["O", 0.6278, 0.124, 0.9879], ["Si", 0.6077, 0.8521, 0.8124], ["O", 0.6144, 0.812, 0.5662], ["O", 0.4843, 0.5224, 0.4696], ["Si", 0.8755, 0.6148, 0.6092], ["O", 0.2949, 0.9876, 0.8381], ["O", 0.0057, 0.3899, 0.5288], ["Si", 0.0841, 0.4736, 0.5621], ["O", 0.8853, 0.6517, 0.657], ["O", 0.5489, 0.0333, 0.4592], ["O", 0.584, 0.5539, 0.5428], ["O", 0.9964, 0.5389, 0.5954], ["Si", 0.5644, 0.3881, 0.7982], ["N", 0.9792, 0.7089, 0.7527], ["O", 0.8455, 0.6308, 0.8174], ["O", 0.6115, 0.9085, 0.7658], ["O", 0.8151, 0.8995, 0.5275], ["O", 0.9839, 0.8044, 0.9556], ["Si", 0.4069, 0.9723, 0.8697], ["O", 0.357, 0.7048, 0.8672], ["O", 0.2721, 0.1701, 0.6962], ["O", 0.7392, 0.8457, 0.8334], ["O", 0.4311, 0.9709, 0.557], ["O", 0.5755, 0.7144, 0.7941], ["Si", 0.1139, 0.7539, 0.7757], ["N", 0.2358, 0.1283, 0.7737], ["O", 0.0047, 0.2397, 0.8237], ["Si", 0.4669, 0.8252, 0.5616], ["O", 0.9261, 0.7928, 0.8736], ["O", 0.9547, 0.9782, 0.465], ["Si", 0.8788, 0.203, 0.8465], ["Si", 0.4338, 0.3524, 0.871], ["O", 0.7062, 0.7313, 0.7197], ["Si", 0.7786, 0.5768, 0.9221], ["Si", 0.1588, 0.1569, 0.7288], ["Si", 0.3341, 0.7972, 0.7309], ["O", 0.8077, 0.1114, 0.8137], ["O", 0.7424, 0.1821, 0.4556], ["O", 0.0165, 0.9877, 0.9082], ["Si", 0.6864, 0.3818, 0.8678], ["O", 0.5442, 0.1537, 0.5962], ["O", 0.6753, 0.3387, 0.5655], ["Si", 0.0527, 0.3347, 0.7886], ["O", 0.9378, 0.0731, 0.6356], ["Si", 0.7581, 0.8464, 0.57], ["Si", 0.0942, 0.657, 0.4925], ["Si", 0.9294, 0.0794, 0.9331], ["Si", 0.8746, 0.3298, 0.9253], ["O", 0.5699, 0.3004, 0.8816], ["Si", 0.0769, 0.0795, 0.6501], ["O", 0.1233, 0.1257, 0.4376], ["O", 0.3233, 0.2746, 0.8925], ["N", 0.8732, 0.1867, 0.8999], ["O", 0.1327, 0.5872, 0.5338], ["O", 0.6931, 0.1267, 0.7364], ["Ti", 0.4025, 0.3581, 0.4931], ["O", 0.5193, 0.916, 0.8446], ["O", 0.7957, 0.49, 0.5166], ["O", 0.1389, 0.6904, 0.8205], ["O", 0.1212, 0.2133, 0.6345], ["O", 0.824, 0.5313, 0.7376], ["O", 0.9891, 0.4664, 0.788], ["N", 0.3693, 0.87, 0.4411], ["Ti", 0.0678, 0.5187, 0.929], ["O", 0.7225, 0.589, 0.9677], ["O", 0.6076, 0.442, 0.7542], ["Si", 0.4627, 0.5876, 0.517], ["O", 0.4036, 0.006, 0.6363], ["O", 0.4497, 0.0914, 0.8944], ["Ti", 0.295, 0.8845, 0.6359], ["N", 0.1027, 0.6022, 0.9823], ["O", 0.6441, 0.638, 0.4324], ["O", 0.9255, 0.5966, 0.9222], ["N", 0.4231, 0.3664, 0.819], ["O", 0.0019, 0.5506, 0.4689], ["O", 0.0144, 0.3691, 0.9161], ["O", 0.1527, 0.9685, 0.6286], ["O", 0.8121, 0.3079, 0.7639], ["O", 0.1837, 0.3872, 0.5839], ["Si", 0.206, 0.6857, 0.8642], ["O", 0.7955, 0.3217, 0.8424], ["O", 0.6073, 0.2444, 0.7977], ["Si", 0.609, 0.1575, 0.4747], ["O", 0.719, 0.3336, 0.6927], ["O", 0.5135, 0.2151, 0.6872], ["Si", 0.0175, 0.8402, 0.9083], ["O", 0.7155, 0.1025, 0.6606], ["O", 0.0751, 0.0677, 0.7006], ["O", 0.3805, 0.8826, 0.9915], ["O", 0.6369, 0.141, 0.5229], ["O", 0.01, 0.1542, 0.9678], ["Si", 0.6588, 0.1948, 0.6935], ["Si", 0.306, 0.5219, 0.9192], ["O", 0.4678, 0.7416, 0.7219], ["O", 0.5256, 0.2756, 0.4639], ["O", 0.4361, 0.7305, 0.5235], ["O", 0.3541, 0.4939, 0.5255], ["Si", 0.811, 0.7312, 0.8518], ["O", 0.4288, 0.4797, 0.8969], ["O", 0.1272, 0.9013, 0.7839], ["Si", 0.3774, 0.2712, 0.69], ["Si", 0.9116, 0.5842, 0.7755], ["Si", 0.4193, 0.0762, 0.593], ["O", 0.7607, 0.5276, 0.5985], ["O", 0.526, 0.7543, 0.9448], ["O", 0.3352, 0.3328, 0.6462]]}, "structure_after_r2scan": {"lattice_angstrom": [[10.99, 0.0, 0.0], [0.0, 10.99, 0.0], [0.0, 0.0, 32.667]], "sites_fractional": [["Si", 0.0157, 0.0275, 0.4215], ["Si", 0.222, 0.2256, 0.422], ["Si", 0.9713, 0.4864, 0.4174], ["Si", 0.2676, 0.7688, 0.4234], ["Si", 0.4627, 0.9703, 0.4223], ["Si", 0.7851, 0.2742, 0.4196], ["Si", 0.5308, 0.5445, 0.4199], ["Si", 0.7369, 0.7397, 0.4158], ["Ge", 0.1253, 0.3771, 0.381], ["Si", 0.3715, 0.1246, 0.3818], ["Ge", 0.1189, 0.8724, 0.3827], ["Si", 0.3772, 0.6355, 0.3799], ["Ge", 0.6232, 0.3764, 0.3837], ["Si", 0.885, 0.1355, 0.3772], ["Ge", 0.6177, 0.8816, 0.3795], ["Si", 0.8742, 0.6296, 0.3758], ["Si", 0.0043, 0.2547, 0.3348], ["Ge", 0.2479, 0.9999, 0.3376], ["Si", 0.0021, 0.7522, 0.3361], ["Ge", 0.2553, 0.504, 0.3375], ["Si", 0.4974, 0.2489, 0.3389], ["Ge", 0.7525, 0.0048, 0.3372], ["Si", 0.5011, 0.752, 0.3356], ["Ge", 0.7473, 0.4974, 0.3359], ["Si", 0.1236, 0.1264, 0.2944], ["Si", 0.3764, 0.3736, 0.2944], ["Si", 0.1236, 0.6264, 0.2944], ["Si", 0.3764, 0.8736, 0.2944], ["Si", 0.6236, 0.1264, 0.2944], ["Si", 0.8764, 0.3736, 0.2944], ["Si", 0.6236, 0.6264, 0.2944], ["Si", 0.8764, 0.8736, 0.2944], ["Si", 0.9986, 0.0014, 0.2532], ["Si", 0.2514, 0.2486, 0.2532], ["Si", 0.9986, 0.5014, 0.2532], ["Si", 0.2514, 0.7486, 0.2532], ["Si", 0.4986, 0.0014, 0.2532], ["Si", 0.7514, 0.2486, 0.2532], ["Si", 0.4986, 0.5014, 0.2532], ["Si", 0.7514, 0.7486, 0.2532], ["Ge", 0.1236, 0.3736, 0.2112], ["Si", 0.3764, 0.1264, 0.2112], ["Ge", 0.1236, 0.8736, 0.2112], ["Si", 0.3764, 0.6264, 0.2112], ["Ge", 0.6236, 0.3736, 0.2112], ["Si", 0.8764, 0.1264, 0.2112], ["Ge", 0.6236, 0.8736, 0.2112], ["Si", 0.8764, 0.6264, 0.2112], ["Si", 0.9986, 0.2486, 0.1682], ["Ge", 0.2514, 0.0014, 0.1682], ["Si", 0.9986, 0.7486, 0.1682], ["Ge", 0.2514, 0.5014, 0.1682], ["Si", 0.4986, 0.2486, 0.1682], ["Ge", 0.7514, 0.0014, 0.1682], ["Si", 0.4986, 0.7486, 0.1682], ["Ge", 0.7514, 0.5014, 0.1682], ["Si", 0.1236, 0.1264, 0.1262], ["Si", 0.3764, 0.3736, 0.1262], ["Si", 0.1236, 0.6264, 0.1262], ["Si", 0.3764, 0.8736, 0.1262], ["Si", 0.6236, 0.1264, 0.1262], ["Si", 0.8764, 0.3736, 0.1262], ["Si", 0.6236, 0.6264, 0.1262], ["Si", 0.8764, 0.8736, 0.1262], ["Si", 0.0017, 0.9971, 0.0847], ["Si", 0.2515, 0.2469, 0.0857], ["Si", 0.0027, 0.497, 0.0854], ["Si", 0.252, 0.752, 0.0824], ["Si", 0.5068, 0.9918, 0.0848], ["Si", 0.7424, 0.2552, 0.0868], ["Si", 0.4952, 0.5042, 0.0831], ["Si", 0.7527, 0.7445, 0.0836], ["Ge", 0.1159, 0.3569, 0.0424], ["Si", 0.3835, 0.1246, 0.0475], ["Ge", 0.1202, 0.8738, 0.0376], ["Si", 0.3793, 0.6309, 0.038], ["Ge", 0.6133, 0.3712, 0.0409], ["Si", 0.8699, 0.1279, 0.0502], ["Ge", 0.6279, 0.8623, 0.0378], ["Si", 0.8841, 0.6239, 0.0431], ["Si", 0.9631, 0.2487, 0.0025], ["Ge", 0.2724, 0.0023, 0.0008], ["Si", 0.0165, 0.7237, 0.9962], ["Ge", 0.2197, 0.5123, 0.0055], ["Si", 0.5176, 0.2145, 0.0013], ["Ge", 0.7418, 0.0225, 0.0039], ["Si", 0.4789, 0.7765, 0.9921], ["Ge", 0.7724, 0.4747, 0.0048], ["O", 0.4429, 0.2456, 0.9595], ["O", 0.2927, 0.167, 0.5851], ["Si", 0.8037, 0.0, 0.6464], ["Si", 0.6923, 0.482, 0.5552], ["Si", 0.7236, 0.4049, 0.7351], ["O", 0.84, 0.7359, 0.5801], ["O", 0.2749, 0.832, 0.6849], ["Si", 0.5704, 0.2339, 0.5555], ["O", 0.8381, 0.8968, 0.6814], ["Si", 0.2244, 0.2742, 0.6112], ["O", 0.3494, 0.8851, 0.9081], ["O", 0.6161, 0.4649, 0.8332], ["O", 0.0019, 0.7728, 0.5006], ["Si", 0.9041, 0.4406, 0.4925], ["O", 0.1726, 0.3707, 0.8003], ["N", 0.7515, 0.4216, 0.909], ["O", 0.2157, 0.7056, 0.7471], ["O", 0.3237, 0.6471, 0.9414], ["Si", 0.577, 0.7657, 0.748], ["O", 0.4427, 0.2842, 0.5376], ["Si", 0.2364, 0.9799, 0.7898], ["O", 0.2618, 0.0879, 0.9532], ["Si", 0.7181, 0.1834, 0.778], ["O", 0.8031, 0.7902, 0.4569], ["Si", 0.3917, 0.7473, 0.9132], ["O", 0.2424, 0.4334, 0.9555], ["O", 0.0561, 0.2673, 0.7405], ["N", 0.8604, 0.3443, 0.978], ["N", 0.1747, 0.5429, 0.8873], ["O", 0.3512, 0.341, 0.7314], ["Ti", 0.8485, 0.7451, 0.7029], ["Ti", 0.2966, 0.2874, 0.7817], ["O", 0.7148, 0.6601, 0.887], ["O", 0.816, 0.0014, 0.9559], ["O", 0.1357, 0.7825, 0.893], ["O", 0.3741, 0.7831, 0.5969], ["N", 0.8797, 0.381, 0.4448], ["O", 0.744, 0.9382, 0.6067], ["Si", 0.3593, 0.1674, 0.9275], ["O", 0.2659, 0.2965, 0.4638], ["Si", 0.891, 0.8643, 0.4875], ["O", 0.3362, 0.9067, 0.7617], ["O", 0.196, 0.6862, 0.4604], ["O", 0.6242, 0.1231, 0.9871], ["Si", 0.5934, 0.8466, 0.8136], ["O", 0.6068, 0.8133, 0.5613], ["O", 0.4767, 0.5228, 0.4677], ["Si", 0.864, 0.6169, 0.6084], ["O", 0.2836, 0.9885, 0.837], ["O", 0.9948, 0.3917, 0.528], ["Si", 0.0727, 0.4747, 0.5614], ["O", 0.8721, 0.6535, 0.6564], ["O", 0.5421, 0.0345, 0.459], ["O", 0.5738, 0.5564, 0.5412], ["O", 0.9851, 0.5407, 0.5949], ["Si", 0.549, 0.3798, 0.7987], ["N", 0.9644, 0.7048, 0.7515], ["O", 0.8328, 0.6277, 0.8168], ["O", 0.5953, 0.9048, 0.7671], ["O", 0.8124, 0.9041, 0.5272], ["O", 0.9755, 0.7991, 0.9553], ["Si", 0.3917, 0.9684, 0.8701], ["O", 0.3453, 0.7005, 0.8663], ["O", 0.2574, 0.1625, 0.6947], ["O", 0.7256, 0.8411, 0.834], ["O", 0.4216, 0.9723, 0.5546], ["O", 0.5635, 0.709, 0.7948], ["Si", 0.0998, 0.7489, 0.7751], ["N", 0.218, 0.123, 0.7722], ["O", 0.99, 0.2362, 0.8214], ["Si", 0.459, 0.8266, 0.5583], ["O", 0.9131, 0.7882, 0.8735], ["O", 0.9495, 0.9791, 0.4637], ["Si", 0.8657, 0.1983, 0.8454], ["Si", 0.4208, 0.344, 0.8714], ["O", 0.6932, 0.7316, 0.7203], ["Si", 0.7683, 0.5705, 0.9219], ["Si", 0.1428, 0.1508, 0.7269], ["Si", 0.3209, 0.7942, 0.7299], ["O", 0.7952, 0.1065, 0.8122], ["O", 0.7359, 0.1809, 0.4544], ["O", 0.0075, 0.9821, 0.9071], ["Si", 0.6737, 0.3755, 0.8679], ["O", 0.5333, 0.1548, 0.5949], ["O", 0.6635, 0.342, 0.5651], ["Si", 0.0365, 0.3307, 0.7863], ["O", 0.9283, 0.0618, 0.6318], ["Si", 0.7493, 0.848, 0.5683], ["Si", 0.0879, 0.6582, 0.4916], ["Si", 0.9223, 0.0755, 0.9322], ["Si", 0.8661, 0.3249, 0.9247], ["O", 0.5577, 0.2925, 0.8812], ["Si", 0.0663, 0.0729, 0.6472], ["O", 0.1205, 0.1247, 0.4363], ["O", 0.3116, 0.2669, 0.8934], ["N", 0.8645, 0.1817, 0.8986], ["O", 0.123, 0.5882, 0.5333], ["O", 0.6783, 0.1222, 0.7351], ["Ti", 0.3946, 0.3587, 0.4914], ["O", 0.5046, 0.9086, 0.8459], ["O", 0.7862, 0.492, 0.5159], ["O", 0.1276, 0.683, 0.8192], ["O", 0.1081, 0.2078, 0.632], ["O", 0.8039, 0.5289, 0.7374], ["O", 0.9727, 0.4622, 0.7856], ["N", 0.3647, 0.8707, 0.4401], ["Ti", 0.0575, 0.5135, 0.929], ["O", 0.7133, 0.5835, 0.9674], ["O", 0.5892, 0.436, 0.7547], ["Si", 0.4534, 0.5891, 0.5146], ["O", 0.394, 0.0055, 0.6341], ["O", 0.4379, 0.0848, 0.8954], ["Ti", 0.2888, 0.8815, 0.6337], ["N", 0.0958, 0.5989, 0.9815], ["O", 0.6416, 0.6361, 0.432], ["O", 0.9154, 0.5909, 0.9218], ["N", 0.4076, 0.3556, 0.8191], ["O", 0.9951, 0.5517, 0.468], ["O", 0.0048, 0.3651, 0.9142], ["O", 0.1455, 0.964, 0.6261], ["O", 0.7952, 0.3039, 0.7628], ["O", 0.1712, 0.3865, 0.5832], ["Si", 0.1946, 0.6783, 0.8632], ["O", 0.7812, 0.3162, 0.8414], ["O", 0.5924, 0.2363, 0.797], ["Si", 0.6026, 0.1589, 0.4738], ["O", 0.7002, 0.3324, 0.6923], ["O", 0.4991, 0.2074, 0.6855], ["Si", 0.0065, 0.8347, 0.9079], ["O", 0.7091, 0.1055, 0.6593], ["O", 0.0607, 0.0621, 0.6978], ["O", 0.3769, 0.882, 0.9897], ["O", 0.6303, 0.145, 0.5222], ["O", 0.0031, 0.1522, 0.9662], ["Si", 0.6447, 0.192, 0.6924], ["Si", 0.2961, 0.5172, 0.9187], ["O", 0.4548, 0.7368, 0.7228], ["O", 0.5204, 0.278, 0.4632], ["O", 0.4261, 0.7324, 0.5204], ["O", 0.3454, 0.4953, 0.5234], ["Si", 0.7982, 0.7263, 0.852], ["O", 0.4178, 0.4731, 0.896], ["O", 0.113, 0.8959, 0.7842], ["Si", 0.3629, 0.2635, 0.6888], ["Si", 0.8949, 0.5809, 0.7744], ["Si", 0.409, 0.0766, 0.5908], ["O", 0.7483, 0.5315, 0.5975], ["O", 0.5154, 0.754, 0.9429], ["O", 0.3204, 0.3276, 0.6455]]}, "definitions": "The barrier for holes is the channel's valence edge less the insulator's, and that for electrons is the insulator's conduction edge less the channel's. By our own rule, the glass's valence edge passes over one filled level for every 20 anions, which in oxides usually puts it 0.2 to 0.7 eV under the highest, and with nitrogen can put it further. Its conduction edge passes over up to as many empty levels that are spread over fewer than ten atoms.", "notes_on_the_results": {"why_null": "Most of this design's stacks have no gap, so charge can cross their interfaces and pin the line-up. The mean barriers are left null, as are those of each stack with no gap."}, "run_times": ["r²SCAN and HSE06 on the channel's crystal in our DFT code (8 atoms): 120 s on 16 vCPUs (Intel Xeon).", "melt, quench and vibrations of the glass with PET-MAD, 6 runs (116 atoms): 2,760 to 3,113 s each on 4 vCPUs (AMD EPYC).", "r²SCAN relaxation of the glass in our DFT code, 6 runs (116 atoms): 142 to 260 s each on 16 vCPUs (AMD EPYC).", "levels of the glass in our DFT code, once with HSE06 and twice with dielectric-dependent PBE0, 6 runs (116 atoms): 180 to 379 s each on 16 vCPUs (AMD EPYC, Intel Xeon).", "melt and quench of the insulator on the channel with PET-MAD, 10 runs (237 atoms): 1,111 to 1,862 s each on 16 vCPUs (AMD EPYC).", "r²SCAN relaxation of the stack in our DFT code, 10 runs (237 atoms): 158 to 699 s each on 16 vCPUs (AMD EPYC, Intel Xeon)."]}